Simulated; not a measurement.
{"formula": "Rb2NaCrH6", "space_group": "Fm-3m", "property": "magnetocrystalline anisotropy and orbital moments", "method": {"name": "r²SCAN with spin–orbit coupling, in the projected form, by second variation", "program": "dft", "known_error": "On insulators with first-row d³ or high-spin d⁵ ions in our tests, it missed the measured anisotropy by up to 0.35 meV per magnetic atom. On eight of those in the DFT code, second variation missed by up to 0.13 meV, which was half of that crystal's measured value, and gave the wrong sign for one with a tiny anisotropy. r²SCAN has no unique form for spins that can tilt. On 60 random magnets with small cells, in the DFT code but with older PAW data and coarser k-meshes, the spin–orbit part in its multicollinear form, which we trust less, differed from the projected form's by a median of 21%, and had the other sign for 6. In the projected form, second variation came within 10% of self-consistent runs for 56 of the 58 of those that had both."}, "notes": ["The anisotropy is for 0 K, and includes the dipolar energy. We haven't tested the orbital moments against measurements.", "The remaining notes are on the crystal's structure and ground state.", "r²SCAN can choose the wrong magnetic order, or give one to a crystal that really has none."], "caution": "Some of these results are doubtful; see the notes after them.", "structure": {"cell": {"a": 8.357}, "sites": [["Rb", "8c", 0.25, 0.25, 0.25], ["Na", "4a", 0, 0, 0], ["Cr", "4b", 0.5, 0.5, 0.5], ["H", "24e", 0.2886, 0, 0]], "relaxed_in": "r²SCAN", "starting_structure": "a calculated one from the Alexandria database"}, "values": {"anisotropy_constant_MJ_per_m3": -0.0093, "anisotropy_energy_meV_per_magnetic_atom": -0.0085, "easy_plane_at_right_angles_to": "c", "direction_is_clear_of_the_known_error": false, "orbital_moments_μB": {"spins along c": {"Cr": -0.017}, "spins along a": {"Cr": -0.017}}}, "ground_state": {"method": "r²SCAN", "program": "dft", "energy_above_hull_meV_per_atom": 0, "magnetic_order": "antiferromagnetic"}, "notes_on_the_results": {"notes": ["In the calculated order, spins are opposed in 2/3 of the Cr–Cr pairs at 5.91 Å and in none at 8.36 Å. The real crystal's pattern can be another.", "Spin–orbit coupling is added to the collinear state by second variation. In r²SCAN the spin moments within atomic spheres are Cr ±2.20 μB. Without spin–orbit coupling, and on a rough k-mesh, the gap is about 3.0 eV.", "The spins come out lying in the plane at right angles to c. Along c they cost 0.0085 meV per magnetic atom more, so K = −0.0093 MJ/m³. K is less than semilocal functionals usually miss by in an insulator, so which direction is easier isn't settled. The order has less symmetry than the crystal, and this is for the domain whose spins are reversed by the shortest step along [011] and kept by that along [110].", "In meV per magnetic atom, the energy along a less that along c is made of +0.0017 from spin–orbit coupling in second variation and −0.0102 from the dipolar fields between the atoms (without a sample's shape). Half the change in each element's spin–orbit energy is Rb +0.0007, Na +0.0000, Cr +0.0010, H +0.0000. That splits what two elements cause together equally between them, and would add up to the first part if second order were exact.", "Orbital moments are means over a site's atoms, projected on orthogonalised (Löwdin) atomic orbitals, in second variation, and positive where parallel to the atom's spin.", "The dipolar part is summed over the spin density of the run without spin–orbit coupling. It leaves out each atom's field on itself, taking an atom to be all the points that lie nearest to it.", "In its projected form, r²SCAN sees the spin density only along the direction that is being tested, so a tilt of the spins away from that direction has no exchange field.", "The finest k-mesh has 256 points, with a smearing of 0.05 eV. The directions are compared by their free energies at that smearing. The PAW data and the cutoff, of 561 eV, are the defaults of the DFT code.", "The remaining notes are on the crystal's structure and ground state.", "Without a U, the gap in r²SCAN of a compound with moments on an open d shell can be several times too narrow."]}, "run_times": {"this_property": ["r²SCAN single point (20 atoms, 32 k-points, spin-polarised): 8 s on 4 vCPUs (Intel Xeon).", "NumPy and SciPy, dipolar sum over the spin density: 7 s on 4 vCPUs (Intel Xeon).", "r²SCAN single point with force-theorem magnetic anisotropy, continued from the converged state, 2 runs (20 atoms, 32 k-points, spin-polarised): 22 s and 48 s (256-point k-mesh for the non-self-consistent bands) on 4 vCPUs (Intel Xeon).", "Together these used 5.7 vCPU-minutes."]}}